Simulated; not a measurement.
{"formula": "SrLaAsSe", "space_group": "R3m", "property": "point defect", "of": {"defect": "N on Se's site"}, "method": {"name": "r²SCAN+rVV10 supercell at one k-point, searched from several starting structures in PBEsol, corrected for its size, and set against HSE06's band edges", "program": "VASP 6.6.1, with our DFT code for the band edges and the permittivity, and pydefect 0.10.1 for the correction", "known_error": "Twenty-four acceptors' levels were 0.26 eV from measured ones on average, and mostly too deep; formation energies were 0.5 eV off for Schottky and Frenkel pairs, nearly all in halides, and a like calculation of neutral oxygen vacancies was 0.8 eV off."}, "notes": ["Charges from +1 to −1 were calculated, in a supercell of 48 atoms whose images lie 11.7 Å apart. There, at one mean-value k-point, away from Γ, VASP relaxed ten defect structures with PBEsol, and then, with r²SCAN+rVV10, the best at each charge that the defect held. A relaxation stops, often at its first step in the second functional, once it is predicted to gain under 4 meV more in the first or 8 meV in the second, and that gain is counted. One that runs out of steps may have up to 50 meV left. The size correction (after Kumagai and Oba) uses a static permittivity of 14.8 to 19.6 by axis.", "Only the nearest neighbours are listed, so longer bonds may be left out.", "The remaining notes are on the crystal's structure and ground state.", "The gap in r²SCAN+rVV10 is typically 20 to 30% too narrow, by our tests."], "caution": "Some of these results are doubtful; see the notes after them.", "structure": {"cell": {"a": 4.402, "c": 21.583}, "sites": [["Sr", "3a", 0, 0, 0], ["La", "3a", 0, 0, 0.4933], ["As", "3a", 0, 0, 0.753], ["Se", "3a", 0, 0, 0.2456]], "relaxed_in": "r²SCAN+rVV10", "starting_structure": "a calculated one from the Alexandria database"}, "values": {"host_band_gap_eV": 1.36, "stable_charges": [0, -1], "transition_levels": [{"charges": "0/-1", "above_valence_band_eV": 0.03, "below_conduction_band_eV": 1.33, "kind": "shallow acceptor"}], "formation_energy_with_fermi_level_at_valence_band_top_eV": {"0": 1.72, "-1": 1.76}, "formation_energy_with_fermi_level_in_mid_gap_eV": 1.07, "growth_for_these_energies": {"favours_the_defect": "most", "chemical_potentials_from_elements_at_0_K_eV": {"N": -1.03, "Se": -3.48}, "in_equilibrium_with": ["the phases into which the crystal would decompose, in its place", "N₂ gas at 1000 K and 1 bar", "solid LaAs from the Materials Project", "solid SrSe from the Materials Project", "solid LaN from our own calculations", "solid Sr₃LaAs₃ from Alexandria"]}}, "ground_state": {"method": "r²SCAN+rVV10", "program": "our DFT code", "energy_above_hull_meV_per_atom": 65, "magnetic_order": "none"}, "notes_on_the_results": {"notes": ["Aligned by the mean electrostatic potential, HSE06's valence-band top lies 0.18 eV below r²SCAN+rVV10's, and its conduction-band bottom 0.08 eV above r²SCAN+rVV10's, whose gap is 1.10 eV with the supercell's settings. Unless it is said below, a deep level stays put while those edges move, so its depth changes by that edge's shift.", "The level (0/−1) is shallow: no deeper state of its hole was found by a search that began in PBEsol, and a hydrogen-like model with a calculated band mass of 0.79 free-electron masses binds it by roughly 0.034 eV.", "At a charge of −1, it has 3 La at 2.38 Å, where Se had 3 La at 3.14 Å and 3 Sr at 3.17 Å (of which 3 Sr are now 3.74 Å away), and lies 0.8 Å off the site.", "These energies put the crystal 65 meV per atom above its competing phases of other formulas, so it is taken as level with them, which narrows the chemical potentials' range or fixes them.", "Much of the conduction-band bottom lies on La, whose 4f levels r²SCAN+rVV10 misplaces, so the defect's levels are less sure than usual.", "With the Fermi level at the valence-band top, the formation energy is 2.64 eV at a charge of +1. By these runs that charge is never stable, and in a larger cell the defect may not keep it.", "N₂ is taken as no richer than at 1000 K and 1 bar, and all else is at 0 K. No growth is in equilibrium with so unstable a crystal. Its own atoms' chemical potentials are on average 0.07 eV higher than those that are used, and one element's may be many times that, which would shift the formation energies, but not the levels."]}, "run_times": {"this_property": ["Our DFT code, r²SCAN single point, 2 runs (4 atoms): 5 s (108 k-points) and 9 s (338 k-points) on 4 vCPUs (AMD EPYC).", "Our DFT code, r²SCAN single point with band energies, 3 runs (4 atoms): from 5 s (108 k-points, bands at 8 k-points) to 11 s (108 k-points, bands at 69 k-points) on 4 vCPUs (AMD EPYC), summing to 24 s.", "Our DFT code, HSE06 single point (4 atoms, 108 k-points): 16 s on 16 vCPUs (AMD EPYC).", "Our DFT code, r²SCAN DFPT Γ-point phonons, permittivity and Born charges with their ground state (4 atoms, 196 k-points, further k-points of its own for the field's response): 23 s on 16 vCPUs (AMD EPYC).", "pydefect, finite-size charge corrections, 9 runs: 2 to 3 s each on 4 vCPUs (Intel Xeon), summing to 20 s.", "Its runs, timed or not, include those on the perfect crystal, and any on an element, but not those behind its hull of competing phases."]}}